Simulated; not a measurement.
{"formula": "AgAlSe2", "space_group": "I-42d", "property": "Seebeck coefficient against doping and temperature", "of": {"carriers": "electrons"}, "method": {"name": "Boltzmann equation at a constant relaxation time, on HSE06's bands with spin–orbit coupling, as our own script fitted them to its levels and r²SCAN's", "program": "The DFT code and BoltzTraP2 26.3.1", "known_error": "In our only tests with gaps over 1 eV in r²SCAN, on three oxides and TiCoSb, whose gaps reach 2.2 eV, it fell short of all 14 measured coefficients, typically by a third."}, "notes": ["BoltzTraP2 interpolated the bands from 226 k-points that symmetry leaves distinct, and misses further points near the edges by about 1 meV.", "Each mass is that of one parabolic band with as many electrons and the same conductivity or Seebeck coefficient.", "The values without an axis are for grains of all orientations side by side.", "While one sign of carrier conducts, the coefficient depends on how the relaxation time changes with energy, and not on its length. The second set of values has scattering in proportion to the density of states, which in doped crystals missed measurements by more, nearly always falling short, and sometimes had the wrong sign.", "The highest power factor is sought among the dopings of 10¹⁷ to 10²¹ per cm³ that give the coefficient the carriers' own sign, and leave the Fermi level within 0.5 eV of the gap.", "Doping only moves the Fermi level in the static crystal's bands, which is crude at 10²¹ per cm³. Phonon drag and polarons are left out, and whether the crystal can be so doped or so heated isn't calculated.", "The remaining notes are on the crystal's structure and ground state.", "r²SCAN puts Cu's and Ag's filled d levels too high, so such a compound's gap is typically 0.6 to 1.1 eV too narrow, and can close."], "caution": "Some of these results are doubtful; see the notes after them.", "structure": {"cell": {"a": 6.001, "c": 10.935}, "sites": [["Ag", "4a", 0, 0, 0], ["Al", "4b", 0, 0, 0.5], ["Se", "8d", 0.2875, 0.25, 0.125]], "relaxed_in": "r²SCAN", "starting_structure": "a measured one from the Crystallography Open Database"}, "values": {"net_doping_per_cm3": [1e+18, 1e+19, 1e+20, 1e+21], "seebeck_coefficient_microvolt_per_K": {"300 K": [-267, -102, -26, null], "600 K": [-357, -172, -53, null], "900 K": [-412, -221, -78, null]}, "seebeck_coefficient_with_scattering_by_density_of_states_microvolt_per_K": {"300 K": [-218, -68, -10, null], "600 K": [-304, -126, -21, null], "900 K": [-355, -168, -35, null]}, "seebeck_coefficient_by_axis_microvolt_per_K": {"a": {"300 K": [-267, -102, -27, null], "600 K": [-357, -173, -53, null], "900 K": [-412, -222, -78, null]}, "c": {"300 K": [-267, -102, -26, null], "600 K": [-356, -172, -52, null], "900 K": [-411, -220, -77, null]}}, "conductivity_over_relaxation_time_1e18_per_ohm_m_s": {"300 K": [0.16, 1.5, 12, null], "600 K": [0.15, 1.5, 12, null], "900 K": [0.14, 1.4, 12, null]}, "conductivity_over_relaxation_time_by_axis_1e18_per_ohm_m_s": {"a": {"300 K": [0.16, 1.5, 12, null], "600 K": [0.15, 1.5, 12, null], "900 K": [0.14, 1.4, 12, null]}, "c": {"300 K": [0.17, 1.6, 12, null], "600 K": [0.16, 1.5, 12, null], "900 K": [0.15, 1.4, 12, null]}}, "fermi_level_above_the_conduction_band_bottom_eV": {"300 K": [-0.01, 0.09, 0.4, null], "600 K": [-0.08, 0.07, 0.39, null], "900 K": [-0.17, 0.03, 0.38, null]}, "conductivity_mass_in_electron_masses": {"300 K": [0.18, 0.18, 0.23, null], "600 K": [0.19, 0.19, 0.24, null], "900 K": [0.2, 0.2, 0.24, null]}, "seebeck_mass_in_electron_masses": {"300 K": [0.17, 0.17, 0.19, null], "600 K": [0.17, 0.17, 0.19, null], "900 K": [0.18, 0.18, 0.19, null]}, "highest_power_factor_over_relaxation_time_1e10_W_per_m_K2_s": {"300 K": 1.7, "600 K": 4.5, "900 K": 8.1}, "doping_at_that_power_factor_per_cm3": {"300 K": 6e+18, "600 K": 2e+19, "900 K": 3e+19}, "seebeck_coefficient_at_that_power_factor_microvolt_per_K": {"300 K": -132, "600 K": -136, "900 K": -136}, "gap_of_these_bands_eV": 2.27}, "ground_state": {"method": "r²SCAN", "program": "dft", "energy_above_hull_meV_per_atom": 0, "magnetic_order": "none"}, "notes_on_the_results": {"notes": ["The bands are r²SCAN's, corrected by a fit to HSE06's own levels at 45 k-points. Near the edges the fit misses a point that is left out of it by about 2 meV, on average.", "The bands have a gap of 2.27 eV, against a gap of 1.75 eV in r²SCAN with spin–orbit coupling.", "Within 0.3 eV of their bottom, the conduction bands have minima at Γ (one valley).", "A null Seebeck coefficient at one doping is where the Fermi level would lie over 0.5 eV beyond the gap, which wasn't calculated."]}, "run_times": {"this_property": ["r²SCAN+SOC single point with band energies, 3 runs (8 atoms, 75 k-points): from 18 s (bands at 27 k-points) to 55 s (bands at 108 k-points) on 16 vCPUs, summing to 1.9 min.", "r²SCAN+SOC single point with band energies, 4 runs (8 atoms, 75 k-points): from 32 s (bands at 4 k-points) to 45 s (bands at 12 k-points) on 4 vCPUs (AMD EPYC), summing to 2.5 min.", "Gaussian-process model of a hybrid's correction to the bands, 3 runs: 1 to 2 s each on 4 vCPUs (AMD EPYC), summing to 5 s.", "HSE06+SOC single point with band energies, 2 runs (8 atoms, 16 k-points, light settings): 4.2 min (bands at 22 k-points) and 6.8 min (bands at 18 k-points) on 16 vCPUs (AMD EPYC).", "BoltzTraP2, band interpolation and Boltzmann transport (8 atoms, 12 bands, 226 irreducible k-points): 9 s on 4 vCPUs (AMD EPYC).", "BoltzTraP2, band interpolation and search for valleys (8 atoms, 12 bands, 226 irreducible k-points): 8 s on 4 vCPUs (AMD EPYC).", "Together these used 3.6 vCPU-hours."]}}